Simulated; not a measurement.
{"formula": "PbNiCr2O8", "space_group": "P-3m1", "property": "effective masses", "method": {"name": "r²SCAN+U without spin–orbit coupling or phonons, as the bare bands' conductivity masses, averaged over each edge's carriers at 300 K", "program": "The DFT code and BoltzTraP2 26.3.1"}, "notes": ["A carrier's mass is the harmonic mean over directions.", "The distance to the next band is the least at one k-point, among the states within 0.1 eV of the edge.", "A density-of-states mass is that of one band with both spins which would hold as many carriers.", "Spin–orbit coupling on its heavy atoms can change the masses markedly.", "The moments are held in their order, which a real crystal may have lost at 300 K. Another order, even of nearly the same energy, can halve or double a heavy mass.", "These masses can depend strongly on the U, and with the same U two codes differed by a quarter in one of our tests. Real carriers in such a crystal may hop as small polarons, which are left out.", "The remaining notes are on the crystal's structure and ground state.", "In our tests on oxides of divalent Mn or Ni, the gap in r²SCAN with a U was mostly too narrow, by up to 1.8 eV.", "With spin–orbit coupling a gap in r²SCAN+U is usually too narrow, so it needn't be nearer the real one than the gap without.", "r²SCAN+U can choose the wrong magnetic order, or give one to a crystal that really has none."], "caution": "Some of these results are doubtful; see the notes after them.", "values": {"electron_mass_mₑ": 2.5, "electron_masses_by_direction_mₑ": {"in the ab plane": 1.7, "along c": 30}, "electron_density_of_states_mass_mₑ": 5.4, "effective_density_of_conduction_states_at_300_K_per_cm3": 3.1e+20, "conduction_bottom_at": "A", "distance_to_the_next_conduction_band_of_its_spin_eV": 0.0, "distance_to_the_conduction_bottom_of_the_other_spin_eV": 0.01, "hole_mass_mₑ": 5.0, "hole_masses_by_direction_mₑ": {"in the ab plane": 3.6, "along c": 28}, "hole_density_of_states_mass_mₑ": 7.9, "effective_density_of_valence_states_at_300_K_per_cm3": 5.5e+20, "valence_top_at": "Γ", "distance_to_the_next_valence_band_of_its_spin_eV": 0.0, "distance_to_the_valence_top_of_the_other_spin_eV": 0.06}, "structure": {"cell": {"a": 5.431, "c": 6.723}, "sites": [["Pb", "1a", 0, 0, 0], ["Ni", "1b", 0, 0, 0.5], ["Cr", "2d", "1/3", "2/3", 0.2358], ["O", "2d", "1/3", "2/3", 0.9955], ["O", "6i", 0.1664, 0.8336, 0.311]], "relaxed_in": "r²SCAN+U (U = 2.4 eV on Ni and 1 eV on Cr)", "starting_structure": "a calculated one from the Alexandria database"}, "ground_state": {"method": "r²SCAN+U", "program": "dft", "energy_above_hull_meV_per_atom": 35, "magnetic_order": "ferromagnetic", "kind_of_order_is_decided_in_this_method": false}, "notes_on_the_results": {"notes": ["Two bands of one spin meet at the conduction bottom, to within 5 meV.", "The valence band comes within 0.02 eV of its top at A too.", "HSE06 puts the valence top at M, so the holes' masses may differ from these.", "The remaining notes are on the crystal's structure and ground state.", "The magnetic order is undecided, since the lowest states are too close to rank with confidence."], "on_the_method": {"known_error": "We have no test on magnets or on bands as narrow as its holes', whose masses depend strongly on the functional and the U, and whose real carriers often hop as small polarons."}}, "run_times": {"this_property": ["r²SCAN+U single point with band energies, 5 runs (12 atoms, 288 k-points, spin-polarised): from 13 s (bands at 50 k-points) to 46 s (bands at 256 k-points) on 16 vCPUs (Intel Xeon), summing to 2.7 min.", "r²SCAN+U single point with band energies (12 atoms, 288 k-points, bands at 1 k-point, spin-polarised): 43 s on 4 vCPUs (Intel Xeon).", "BoltzTraP2, band interpolation and Boltzmann transport (12 atoms, 17 bands, 549 irreducible k-points): 9 s on 4 vCPUs (AMD EPYC).", "Together these used 46 vCPU-minutes."]}}